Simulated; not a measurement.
{"formula": "Ti5Ru4Ag", "space_group": "P4/mmm", "property": "optical response and colour of a metal", "method": {"name": "r²SCAN", "program": "dft", "known_error": "In our tests on 21 metals, its reflectance near 633 nm missed the measured one by 4 percentage points in the median, but by 19 to 28 in copper, TiN and AuAl₂, and in an earlier test by 38 in VN."}, "notes": ["The spectrum is that of independent particles, without local fields or spin–orbit coupling. The free electrons' damping isn't calculated, but taken as 0.1 eV. The transitions between bands are smeared by 0.1 eV, and their lifetimes, which would smooth peaks and dips, are left out.", "A reflectance is a flat surface's at normal incidence, and the colour is that of its mirror reflection in daylight. They and ε are means over polarisations. The film is free-standing and has that mean ε, and the sunlight is AM1.5G. The sphere is far smaller than the wavelength, and a value for a range is a mean over photon energy.", "The lowest plasmon is taken as the first energy at which ε₁ rises through zero with an ε₂ under 2, or under 5 if that zero is sharp. The strongest peak of energy loss can lie far higher. Over 8 eV ε₁ often grazes zero, so the plasmon can be many eV wide, and another zero could have counted. Its energy hasn't been tested against measurement."], "structure": {"cell": {"a": 3.06, "c": 16.021}, "sites": [["Ti", "1a", 0, 0, 0], ["Ti", "2g", 0, 0, 0.1916], ["Ti", "2g", 0, 0, 0.3826], ["Ru", "2h", 0.5, 0.5, 0.0959], ["Ru", "2h", 0.5, 0.5, 0.2889], ["Ag", "1d", 0.5, 0.5, 0.5]], "relaxed_in": "r²SCAN", "starting_structure": "a calculated one from the Alexandria database"}, "values": {"unscreened_plasma_energy_of_free_electrons_eV": 3.55, "least_unscreened_plasma_energy_over_polarisations_eV": 2.57, "polarisation_of_plasmon_and_onset": "across c", "lowest_plasmon_eV": 11.3, "interband_onset_eV": null, "reflectance_percent": {"450 nm": 59, "550 nm": 57, "633 nm": 55, "650 nm": 54}, "permittivity_at_633_nm": {"ε1": 16, "ε2": 29}, "interband_ε2": {"0.5 eV": 55, "0.75 eV": 32, "1 eV": 25, "1.25 eV": 25, "1.5 eV": 24, "2 eV": 30, "3 eV": 26, "5 eV": 12}, "colour_CIELAB": {"L*": 80, "a*": 1, "b*": -1, "C*": 2}, "sunlight_absorbed_by_an_opaque_piece_percent": 44, "daylight_through_a_10_nm_film_percent": 14, "width_of_hyperbolic_range_eV": 0.0, "absorption_of_a_small_sphere_in_water_um2_per_um3": {"400 to 700 nm": 7.8, "700 to 1350 nm": 4.0}, "mean_interband_ε2_from_800_to_2500_nm": 30}, "ground_state": {"method": "r²SCAN", "program": "dft", "energy_above_hull_meV_per_atom": 57, "magnetic_order": "none"}, "notes_on_the_results": {"notes": ["The free electrons' plasma energy is 3.55 eV (3.9 across c and 2.6 along c). The plasmon is given for light polarised across c, where the crystal conducts best. That polarisation's ε₁ first rises through zero at 0.87 eV, but with an ε₂ of 24 that is too damped to count as a plasmon. The lowest zero that is sharp, or has little loss, is the plasmon at 11.30 eV.", "Up to 8 eV, the mean ε₂ of the transitions between bands has a local peak of 31 at 2.2 eV. For light polarised across c, the ε₂ of the transitions between bands is already over 1 at 0.3 eV, the lowest energy that is looked at, so no onset is given. A clear window, in which it stays under 1 just above the plasmon, is looked for only where the plasmon lies under 5 eV.", "At 633 nm, depending on the polarisation, it reflects 56% across c and 52% along c, a contrast of 5 points by the unrounded values.", "The absorption of a small sphere of it in water has no strong, clear peak between 0.5 and 5 eV, but rises to 37 μm² per μm³ by 5 eV. The sphere's plasmon needs ε₁ near −3.5 and a small ε₂.", "From 3.12 eV to 3.28 eV, ε₁ is negative for one polarisation and positive for another, and that is the widest of several such stretches. But to count as hyperbolic it has to be larger in size than ε₂ in both, and no such range is 0.05 eV wide. Within that stretch it comes nearest at 3.24 eV, where ε is 0.35 + 25i across c and −0.34 + 24i along c."]}, "run_times": {"this_property": ["r²SCAN single point with independent-particle optics (10 atoms, 392 k-points, 164 bands, k·p interpolation between the k-points): 2.5 min on 4 vCPUs (AMD EPYC)."]}}